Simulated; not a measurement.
{"formula": "Cs4SbBr", "space_group": "C2/c", "property": "Mössbauer parameters", "of": {"nucleus": "121Sb"}, "method": {"name": "r²SCAN+rVV10", "program": "dft", "known_error": "In our tests its isomer shifts missed 16 measured ones by 0.5 mm/s on average, and its quadrupole couplings missed 83 measured ones of various elements, three of them Sb's, by 10% in the median."}, "notes": ["The parameters are for atoms at rest. Velocities are for the γ ray of 37.13 keV. The coupling is eQVzz, for the ground level's tabulated quadrupole moment Q of −543 mb (Stone, IAEA, INDC(NDS)-0833, 2021).", "The isomer shift is against InSb, from the density at the nucleus by a straight line that is fitted to the measured shifts of 16 sites. In our tests that line put InSb itself at +0.47 mm/s, and not at zero. How well it ranks similar crystals hasn't been tested.", "Spin–orbit coupling is left out, which can move the gradients at and beside Sb. In our tests it moved some heavy elements' by next to nothing, and Bi's in Bi₂Se₃ by over half."], "caution": "The crystal's structure or ground state is in some doubt; see the notes after the results.", "structure": {"cell": {"a": 10.867, "b": 16.473, "c": 7.6, "beta": 115.39}, "sites": [["Cs", "8f", 0.1214, 0.1742, 0.0821], ["Cs", "8f", 0.1943, 0.4366, 0.3082], ["Sb", "4e", 0, 0.6381, 0.25], ["Br", "4e", 0, -0.0035, 0.25]], "relaxed_in": "r²SCAN+rVV10", "starting_structure": "a calculated one from the Alexandria database"}, "values": {"sites": {"Sb": {"isomer_shift_mm_per_s": 0.53, "quadrupole_coupling_mm_per_s": -5.29, "Vzz_1e21_V_per_m2": 12.1, "asymmetry": 0.27, "Vzz_axis": "at 61° to its shortest bond (to Cs)"}}}, "ground_state": {"method": "r²SCAN+rVV10", "program": "dft", "energy_above_hull_meV_per_atom": 66, "magnetic_order": "none"}, "notes_on_the_results": {"notes": ["By Löwdin's projections, Sb's valence shell holds 1.64 s and 3.93 p electrons, of which the p orbital along the axis of Vzz holds 1.30 electrons, and the two across it 1.32 each on average. These counts move charge from anions to cations, so they compare only between sites with like neighbours, and to about 0.03 electron. In our tests an imbalance of under 0.2 electron followed the gradient poorly. In a few test crystals an s electron was worth about −19 mm/s of shift, and a p electron +1.", "The remaining notes are on the crystal's structure and ground state.", "The crystal's relaxation moved far from the starting structure.", "In r²SCAN+rVV10, a gap as narrow as this crystal's is often half the real one, or less."]}, "run_times": {"this_property": ["r²SCAN+rVV10 single point with electric field gradients (12 atoms, 60 k-points): 17 s on 16 vCPUs (Intel Xeon).", "r²SCAN+rVV10 single point (12 atoms, 60 k-points): 8 s on 16 vCPUs (AMD EPYC).", "Together these used 6.7 vCPU-minutes."]}}